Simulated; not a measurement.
{"formula": "LaCu2GaAl", "space_group": "P4/nmm", "property": "optical response and colour of a metal", "method": {"name": "r²SCAN", "program": "dft", "known_error": "In our tests on 21 metals, its reflectance near 633 nm missed the measured one by 4 percentage points in the median, but by 19 to 28 in copper, TiN and AuAl₂, and in an earlier test by 38 in VN."}, "notes": ["The spectrum is that of independent particles, without local fields or spin–orbit coupling. The free electrons' damping isn't calculated, but taken as 0.1 eV. The transitions between bands are smeared by 0.1 eV, and their lifetimes, which would smooth peaks and dips, are left out.", "A reflectance is a flat surface's at normal incidence, and the colour is that of its mirror reflection in daylight. They and ε are means over polarisations. The film is free-standing and has that mean ε, and the sunlight is AM1.5G. The sphere is far smaller than the wavelength, and a value for a range is a mean over photon energy.", "r²SCAN puts the filled d bands of Cu too high, so any transitions from them begin too low, in a true metal by some tenths of an eV. r²SCAN misplaces the f levels of La, so the transitions from or to them are unreliable.", "The lowest plasmon is taken as the first energy at which ε₁ rises through zero with an ε₂ under 2, or under 5 if that zero is sharp. The strongest peak of energy loss can lie far higher. Over 8 eV ε₁ often grazes zero, so the plasmon can be many eV wide, and another zero could have counted. Its energy hasn't been tested against measurement."], "structure": {"origin_choice": 2, "cell": {"a": 4.317, "c": 9.968}, "sites": [["La", "2c", 0.25, 0.25, 0.2509], ["Cu", "2a", 0.75, 0.25, 0], ["Cu", "2c", 0.25, 0.25, 0.6286], ["Ga", "2b", 0.75, 0.25, 0.5], ["Al", "2c", 0.25, 0.25, 0.8784]], "relaxed_in": "r²SCAN", "starting_structure": "a calculated one from the Open Quantum Materials Database"}, "values": {"unscreened_plasma_energy_of_free_electrons_eV": 4.8, "least_unscreened_plasma_energy_over_polarisations_eV": 4.04, "polarisation_of_plasmon_and_onset": "across c", "lowest_plasmon_eV": 13.23, "interband_onset_eV": null, "reflectance_percent": {"450 nm": 52, "550 nm": 51, "633 nm": 59, "650 nm": 60}, "permittivity_at_633_nm": {"ε1": -5.2, "ε2": 13}, "interband_ε2": {"0.5 eV": 67, "0.75 eV": 42, "1 eV": 33, "1.25 eV": 24, "1.5 eV": 17, "2 eV": 13, "3 eV": 7.5, "5 eV": 8.3}, "plasmonic_quality_−ε1/ε2_at_633_nm": 0.39, "colour_CIELAB": {"L*": 78, "a*": 5, "b*": 2, "C*": 5}, "sunlight_absorbed_by_an_opaque_piece_percent": 36, "daylight_through_a_10_nm_film_percent": 33, "width_of_hyperbolic_range_eV": 0.0, "absorption_of_a_small_sphere_in_water_um2_per_um3": {"400 to 700 nm": 24, "700 to 1350 nm": 5.3}, "mean_interband_ε2_from_800_to_2500_nm": 34}, "ground_state": {"method": "r²SCAN", "program": "dft", "energy_above_hull_meV_per_atom": 71, "magnetic_order": "none"}, "notes_on_the_results": {"notes": ["The free electrons' plasma energy is 4.80 eV (5.1 across c and 4.0 along c). The plasmon is given for light polarised across c, where the crystal conducts best. That polarisation's ε₁ first rises through zero at 3.40 eV, but with an ε₂ of 6.2 that is too damped to count as a plasmon. The lowest zero that is sharp, or has little loss, is the plasmon at 13.23 eV.", "Up to 8 eV, the mean ε₂ of the transitions between bands has a local peak of 10 at 4.2 eV. For light polarised across c, the ε₂ of the transitions between bands is already over 1 at 0.3 eV, the lowest energy that is looked at, so no onset is given. A clear window, in which it stays under 1 just above the plasmon, is looked for only where the plasmon lies under 5 eV.", "At 633 nm, depending on the polarisation, it reflects 57% across c and 62% along c, a contrast of 5 points.", "Between 0.5 and 5 eV, a small sphere of it in water absorbs with its most prominent peak at 3.12 eV, where its cross-section for each volume is 44 μm² per μm³ and ε is −2.8 + 6.2i for the polarisation that absorbs most. By 5 eV that cross-section has risen further, to 61. The sphere's plasmon needs ε₁ near −3.5 and a small ε₂.", "From 2.24 eV to 3.39 eV, ε₁ is negative for one polarisation and positive for another, and that is the widest of several such stretches. But to count as hyperbolic it has to be larger in size than ε₂ in both, and no such range is 0.05 eV wide. Within that stretch it comes nearest at 2.48 eV, where ε is −5.7 + 12i across c and 2.8 + 8.6i along c."]}, "run_times": {"this_property": ["r²SCAN single point with independent-particle optics (10 atoms, 294 k-points, 147-point k-mesh for the optics, 147 bands, k·p interpolation between the k-points): 72 s on 4 vCPUs (AMD EPYC)."]}}